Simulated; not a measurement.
{"material": "amorphous SiO₂/largely crystalline HfO₂ with an oxide layer of 75% Tc and 25% Be", "family": "dipole layers between amorphous silica and largely crystalline hafnia", "design": {"dopant": "Be", "codopant": "Tc", "share": 75}, "added_cations_1e14_per_cm2": {"Be": 1.81, "Tc": 5.44}, "method": "Learned potentials made this structure. NEP89 quenched the two films, and PET-MAD relaxed them, and then, with every mass set to 25 u, melted the middle of the stack at 5000 K, held it at 3200 K for 4.5 ps, cooled it to 1400 K in 9 ps and then to 100 K, and relaxed it. r²SCAN at 500 eV (PAW, Γ point, dipole correction) then relaxed it for up to 12 steps, towards 0.12 eV/Å. Atoms tagged 0 stayed where the potentials put them, and those tagged 2 moved as one body. The undoped stacks' and crystalline oxides' values were calculated beforehand in the DFT code, with the same PAW files. A threshold shift is the vacuum step of a blank, which is the same stack with a layer of HfO₂, less this stack's. In trials with Tc alone, no chain of bonds joined the silica to the hafnia in 8 of 11 cells. The shift of such a cell is that of two separate faces with the oxide between them, and not of a bonded gate stack.", "check_against_measurements": "This method missed its check: for six elements, differences between mean shifts were 0.32 V off, where 0.25 was allowed and predicting no change gives 0.44. That supports a large change's direction, and not its size. The other quantities are unchecked. No measured shift was compared for Be. No measured shift was compared for Tc.", "limits": "There is no silicon channel, gate metal or fixed charge, and the layer was put at the interface by hand. The potentials have no explicit long-range electrostatics. PET-MAD's energies favour large dipoles more than r²SCAN's do, so it probably exaggerates differences between layers. The slab's free faces can set its gap. The melt's height is fixed by an assumed volume for each oxide, which the added thickness mostly repeats.", "note": "This is one small glass. Its step scatters from glass to glass by 0.6 to 1.2 V, depending on the layer, so only the mean of many is a prediction. A state's shares are as the DFT code divides it among the atoms, and another division would give other shares.", "zero_of_the_shifts": "The blank only adds HfO₂ to HfO₂, which should shift nothing, yet its vacuum step lies 0.26 ± 0.05 V from that of the stack with no layer, for an unknown cause. So the zero of these shifts is unsure by about that much, and those from the blank were mostly more negative than the measured ones.", "left_out_of_the_mean_because": "the gap was under 0.2 eV", "r2SCAN": {"vacuum_step_hafnia_less_silica_eV": -2.942, "slab_gap_eV": 0.02, "highest_filled_state_shares": {"O": 0.96, "Si": 0.04, "Hf": 0.0, "Tc": 0.0, "Be": 0.0}, "lowest_empty_state_shares": {"O": 0.44, "Si": 0.0, "Hf": 0.03, "Tc": 0.53, "Be": 0.0}, "threshold_shift_V": 1.56, "largest_force_left_eV_per_angstrom": 0.098, "dopants": {"Be": {"effective_coordination_number": 3.39, "oxygen_bond_angstrom": 1.597, "share_of_its_oxygens_on_Si": 0.14, "share_of_its_oxygens_on_Hf": 0.71}, "Tc": {"effective_coordination_number": 3.83, "oxygen_bond_angstrom": 1.725, "share_of_its_oxygens_on_Si": 0.0, "share_of_its_oxygens_on_Hf": 0.52}}, "Si_O_Si_bridges": 47, "oxygens_on_one_Si": 2, "O_O_bonds": 0}, "structure_from_the_learned_potentials": {"cell_angstrom": [10.5, 10.5, 31.0], "elements": "O O O O O O O O Si O Si O O O Si O Si O O Si O Si O O Si Si Si O O O Si O O O Si O Si O O O Si O O O O O O O O Si Si Si Si O Si O O O O Si O O Si O Si O Si O O O Si Si Hf O O Hf Hf O O O O Hf O O O O O Hf O Hf O O O O Hf O O Hf O Hf O Hf O O O O O O Hf O O O O Hf Hf Hf O Hf O O Hf O O O Hf O Hf O O O Hf Hf O O Hf O Hf O O O Hf O Hf O O O O O O Tc O O O Be O O O O Be O O O O O O O Tc O Tc Tc O Tc O O Tc", "tags": "0010101011011011001010000001111001010101011010001010001011110011101010112121222212122121111211212112121222112222121121221121221221221121111212111111111111111111111111111111111", "positions_angstrom": [[5.346, 7.885, 5.401], [6.791, 5.822, 5.802], [6.075, 10.18, 9.974], [0.037, 2.566, 6.617], [6.356, 6.307, 11.91], [3.437, 4.273, 8.036], [8.735, 5.338, 12.053], [1.665, 0.792, 5.649], [3.701, 8.925, 11.085], [7.108, 1.967, 10.197], [1.586, 2.216, 6.411], [7.29, 4.9, 9.858], [0.405, 9.169, 10.498], [2.336, 8.826, 7.147], [7.334, 0.496, 9.46], [1.675, 3.37, 9.785], [7.77, 0.373, 6.25], [4.191, 5.452, 5.777], [6.792, 3.633, 12.162], [1.474, 7.513, 7.624], [5.089, 1.731, 12.102], [8.383, 5.905, 6.071], [7.542, 0.557, 7.845], [5.347, 9.317, 7.597], [9.937, 8.491, 5.861], [5.214, 8.133, 8.712], [2.143, 9.734, 5.786], [0.384, 3.894, 11.925], [4.959, 8.51, 11.996], [3.889, 8.4, 9.565], [10.047, 10.434, 11.0], [5.153, 6.782, 7.797], [8.458, 3.424, 7.936], [2.527, 2.286, 11.988], [2.932, 2.97, 8.851], [3.336, 10.488, 11.126], [5.375, 6.476, 6.2], [7.514, 8.729, 12.123], [8.534, 5.994, 7.696], [2.44, 8.075, 11.618], [9.028, 3.075, 6.438], [7.424, 0.987, 12.661], [9.867, 4.915, 9.694], [8.937, 9.77, 5.951], [0.395, 6.583, 11.458], [9.098, 7.178, 5.324], [3.725, 9.862, 5.345], [1.899, 6.135, 6.844], [8.777, 10.482, 10.024], [8.52, 4.809, 8.807], [6.336, 7.871, 11.43], [2.922, 4.879, 6.605], [5.168, 9.394, 5.969], [10.449, 7.977, 7.316], [8.039, 10.014, 12.953], [0.84, 8.941, 5.082], [6.408, 7.77, 9.792], [0.318, 1.359, 10.933], [9.614, 10.158, 12.564], [1.181, 2.706, 11.184], [6.382, 10.398, 5.536], [2.355, 1.893, 7.797], [1.167, 7.757, 10.681], [4.018, 2.242, 9.789], [6.625, 2.072, 11.749], [8.192, 1.866, 5.742], [3.766, 1.531, 11.248], [2.261, 3.598, 5.813], [1.542, 7.209, 9.199], [8.988, 4.465, 5.586], [10.132, 5.183, 11.28], [7.254, 5.03, 11.49], [3.901, 2.425, 25.493], [8.63, 6.549, 19.693], [2.612, 4.178, 25.863], [5.377, 7.798, 20.567], [1.235, 4.176, 24.393], [0.113, 9.427, 24.096], [7.893, 5.92, 23.902], [7.887, 9.422, 23.902], [4.052, 9.564, 20.257], [3.897, 9.425, 25.494], [1.915, 10.26, 17.738], [5.366, 5.926, 24.095], [5.051, 7.675, 25.914], [8.311, 1.11, 20.105], [2.639, 9.425, 23.91], [5.592, 3.796, 20.544], [4.937, 4.014, 18.568], [3.538, 0.491, 18.853], [7.675, 3.427, 19.998], [7.857, 7.674, 25.854], [6.957, 0.752, 22.308], [6.706, 4.054, 22.269], [1.234, 7.678, 24.395], [9.799, 9.991, 16.442], [2.606, 0.675, 25.865], [2.722, 9.264, 21.803], [1.379, 7.71, 22.212], [3.903, 5.925, 25.491], [10.193, 2.76, 20.645], [6.486, 4.176, 24.388], [1.78, 0.668, 22.221], [10.298, 7.678, 25.918], [5.053, 4.175, 25.915], [2.609, 7.678, 25.866], [2.275, 1.587, 19.967], [1.463, 4.061, 22.268], [9.146, 9.425, 25.486], [2.643, 5.929, 23.909], [0.115, 2.427, 24.097], [5.362, 9.427, 24.098], [7.184, 9.928, 16.919], [9.148, 2.426, 25.486], [7.056, 0.287, 18.807], [0.214, 0.595, 20.503], [5.049, 0.676, 25.917], [2.844, 2.489, 21.735], [7.856, 0.678, 25.851], [10.296, 0.676, 25.915], [0.023, 7.712, 20.521], [2.992, 7.161, 16.941], [7.859, 4.178, 25.864], [6.637, 7.796, 22.201], [6.479, 0.677, 24.385], [7.89, 2.434, 23.903], [8.079, 9.622, 21.776], [0.118, 5.928, 24.102], [10.3, 4.174, 25.917], [1.724, 9.709, 15.049], [1.232, 0.676, 24.393], [9.147, 5.924, 25.489], [4.682, 2.139, 21.255], [9.142, 7.593, 21.959], [6.482, 7.677, 24.385], [9.452, 9.423, 20.151], [2.516, 5.906, 21.733], [0.976, 1.668, 15.834], [1.372, 9.355, 20.338], [2.641, 2.423, 23.911], [7.881, 5.935, 21.78], [5.363, 2.427, 24.097], [8.352, 2.422, 21.854], [3.768, 4.443, 21.248], [7.965, 2.01, 17.721], [6.753, 9.32, 20.153], [5.405, 1.227, 18.839], [3.386, 1.975, 17.254], [5.497, 7.951, 15.367], [0.969, 0.06, 16.27], [0.783, 5.724, 20.619], [9.568, 0.643, 22.18], [6.035, 7.494, 18.433], [0.131, 4.321, 21.309], [7.779, 9.684, 14.538], [9.725, 4.146, 18.19], [8.42, 7.473, 17.071], [7.224, 5.124, 17.59], [8.386, 9.789, 15.888], [0.672, 7.368, 18.44], [3.243, 6.733, 19.703], [5.037, 0.056, 14.699], [3.912, 7.552, 21.953], [1.946, 4.878, 17.958], [5.892, 2.638, 16.223], [4.532, 9.719, 17.237], [5.614, 9.533, 15.876], [3.914, 4.418, 15.969], [4.548, 3.266, 16.998], [2.196, 6.511, 18.259], [9.229, 4.473, 22.008], [9.118, 2.731, 18.827], [10.353, 1.452, 18.561], [6.158, 5.879, 20.504], [7.553, 6.631, 18.24]]}, "structure_after_r2SCAN": {"cell_angstrom": [10.5, 10.5, 31.0], "elements": "O O O O O O O O Si O Si O O O Si O Si O O Si O Si O O Si Si Si O O O Si O O O Si O Si O O O Si O O O O O O O O Si Si Si Si O Si O O O O Si O O Si O Si O Si O O O Si Si Hf O O Hf Hf O O O O Hf O O O O O Hf O Hf O O O O Hf O O Hf O Hf O Hf O O O O O O Hf O O O O Hf Hf Hf O Hf O O Hf O O O Hf O Hf O O O Hf Hf O O Hf O Hf O O O Hf O Hf O O O O O O Tc O O O Be O O O O Be O O O O O O O Tc O Tc Tc O Tc O O Tc", "tags": "0010101011011011001010000001111001010101011010001010001011110011101010112121222212122121111211212112121222112222121121221121221221221121111212111111111111111111111111111111111", "positions_angstrom": [[5.346, 7.885, 5.401], [6.791, 5.822, 5.802], [6.121, 10.256, 10.05], [0.037, 2.566, 6.617], [6.391, 6.355, 11.919], [3.437, 4.273, 8.036], [8.745, 5.331, 12.062], [1.665, 0.792, 5.649], [3.696, 8.934, 11.102], [7.13, 2.023, 10.174], [1.586, 2.216, 6.411], [7.294, 4.933, 9.863], [0.449, 9.197, 10.425], [2.336, 8.826, 7.147], [7.364, 0.549, 9.448], [1.701, 3.412, 9.798], [7.77, 0.373, 6.25], [4.191, 5.452, 5.777], [6.773, 3.671, 12.156], [1.474, 7.513, 7.624], [5.113, 1.738, 12.088], [8.383, 5.905, 6.071], [7.542, 0.557, 7.845], [5.347, 9.317, 7.597], [9.937, 8.491, 5.861], [5.214, 8.133, 8.712], [2.143, 9.734, 5.786], [0.418, 3.927, 11.942], [4.962, 8.524, 12.007], [3.907, 8.426, 9.584], [10.117, 10.473, 10.927], [5.153, 6.782, 7.797], [8.458, 3.424, 7.936], [2.55, 2.306, 12.003], [2.932, 2.97, 8.851], [3.334, 10.495, 11.168], [5.375, 6.476, 6.2], [7.522, 8.772, 12.147], [8.534, 5.994, 7.696], [2.432, 8.077, 11.619], [9.028, 3.075, 6.438], [7.493, 1.05, 12.62], [9.864, 4.894, 9.707], [8.937, 9.77, 5.951], [0.364, 6.621, 11.443], [9.098, 7.178, 5.324], [3.725, 9.862, 5.345], [1.899, 6.135, 6.844], [8.8, 10.529, 10.022], [8.52, 4.809, 8.807], [6.345, 7.913, 11.432], [2.922, 4.879, 6.605], [5.168, 9.394, 5.969], [10.449, 7.977, 7.316], [8.13, 10.084, 12.844], [0.84, 8.941, 5.082], [6.423, 7.84, 9.797], [0.359, 1.404, 10.895], [9.7, 10.184, 12.494], [1.218, 2.745, 11.186], [6.382, 10.398, 5.536], [2.355, 1.893, 7.797], [1.174, 7.768, 10.656], [4.014, 2.23, 9.789], [6.634, 2.114, 11.719], [8.192, 1.866, 5.742], [3.776, 1.536, 11.247], [2.261, 3.598, 5.813], [1.564, 7.196, 9.198], [8.988, 4.465, 5.586], [10.14, 5.195, 11.278], [7.26, 5.063, 11.488], [4.597, 2.848, 25.145], [9.29, 6.952, 19.299], [3.308, 4.601, 25.515], [6.066, 8.236, 20.238], [1.932, 4.6, 24.045], [0.809, 9.85, 23.748], [8.589, 6.343, 23.554], [8.584, 9.845, 23.554], [4.733, 9.971, 19.926], [4.594, 9.848, 25.145], [2.517, 10.581, 17.236], [6.062, 6.349, 23.747], [5.748, 8.098, 25.566], [8.989, 1.493, 19.786], [3.335, 9.848, 23.562], [6.245, 4.223, 20.194], [5.579, 4.391, 18.19], [4.101, 0.816, 18.459], [8.283, 3.784, 19.65], [8.553, 8.097, 25.506], [7.63, 1.172, 21.959], [7.371, 4.483, 21.925], [1.931, 8.101, 24.047], [10.373, 10.28, 15.991], [3.303, 1.098, 25.516], [3.397, 9.693, 21.442], [2.052, 8.147, 21.848], [4.599, 6.348, 25.143], [10.869, 3.176, 20.273], [7.183, 4.599, 24.04], [2.454, 1.08, 21.88], [10.994, 8.1, 25.57], [5.75, 4.598, 25.567], [3.305, 8.101, 25.518], [2.951, 1.97, 19.621], [2.125, 4.484, 21.925], [9.842, 9.848, 25.138], [3.339, 6.352, 23.561], [0.812, 2.85, 23.749], [6.058, 9.85, 23.75], [7.754, 10.228, 16.768], [9.844, 2.849, 25.138], [7.619, 0.788, 18.498], [0.879, 1.017, 20.14], [5.745, 1.099, 25.569], [3.509, 2.911, 21.375], [8.552, 1.101, 25.502], [10.992, 1.099, 25.566], [0.708, 8.135, 20.157], [3.604, 7.418, 16.554], [8.555, 4.601, 25.515], [7.316, 8.215, 21.864], [7.175, 1.1, 24.037], [8.586, 2.857, 23.554], [8.763, 10.052, 21.417], [0.815, 6.351, 23.754], [10.997, 4.597, 25.568], [2.248, 10.059, 14.537], [1.929, 1.1, 24.045], [9.844, 6.347, 25.14], [5.364, 2.601, 21.016], [9.817, 7.986, 21.581], [7.178, 8.1, 24.036], [10.15, 9.833, 19.829], [3.186, 6.326, 21.377], [1.515, 1.993, 15.384], [2.084, 9.782, 19.936], [3.337, 2.846, 23.563], [8.551, 6.346, 21.431], [6.06, 2.85, 23.749], [9.016, 2.835, 21.492], [4.39, 4.863, 20.819], [8.586, 2.359, 17.39], [7.427, 9.747, 19.816], [5.919, 1.656, 18.544], [3.944, 2.34, 16.916], [6.002, 8.128, 15.208], [1.529, 0.382, 15.793], [1.45, 6.138, 20.272], [10.247, 1.071, 21.839], [6.712, 7.854, 18.11], [0.804, 4.739, 20.948], [8.022, 9.808, 14.485], [10.36, 4.494, 17.794], [9.051, 7.852, 16.646], [7.883, 5.497, 17.242], [8.903, 9.958, 15.731], [1.32, 7.722, 18.083], [3.875, 7.138, 19.324], [5.494, 0.164, 14.416], [4.578, 7.96, 21.595], [2.592, 5.184, 17.692], [6.471, 2.919, 15.886], [5.177, 10.028, 16.999], [6.198, 9.733, 15.597], [4.529, 4.745, 15.62], [5.147, 3.595, 16.654], [2.826, 6.831, 17.905], [9.899, 4.892, 21.635], [9.784, 3.092, 18.475], [11.01, 1.782, 18.191], [6.825, 6.293, 20.171], [8.222, 7.013, 17.85]]}, "run_times": ["melt and quench of 2 cells with the learned potential PET-MAD, 64 runs (175 atoms): 2,237 to 7,540 s each on 4 vCPUs (AMD EPYC, Intel Xeon).", "r²SCAN relaxation, 126 runs (175 atoms): 213 to 1,659 s each on 16 vCPUs (AMD EPYC, Intel Xeon).", "HSE06 single point, 3 runs (175 atoms): 982 to 1,616 s each on 16 vCPUs (AMD EPYC, Intel Xeon)."]}